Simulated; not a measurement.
{"formula": "BiZn2SbO6", "space_group": "R3", "property": "surface energy and band edges", "of": {"face": "(1 0 -1 4)", "terminations": ["O, with O at 0.44 Å and Zn at 1.02 Å beneath it as cut", "O, with O at 0.37 Å and Zn at 0.47 Å beneath it as cut"]}, "method": {"name": "r²SCAN on a slab", "program": "dft"}, "notes": ["The cut breaks 4.6 Bi–O (2.23 to 2.57 Å), 4.6 Sb–O (2.00 Å) and 4.6 Zn–O (2.24 Å) bonds per nm², for the two new faces together.", "The slab's two sides differ, so its energy and stress are their means, and any pair of numbers is in the order of the terminations.", "The slab is bare and stoichiometric. A learned potential (PET-OMat) chose its cut.", "The values leave out spin–orbit coupling.", "The remaining notes are on the crystal's structure and ground state.", "With spin–orbit coupling a gap in r²SCAN is usually too narrow, so it needn't be nearer the real one than the gap without."], "caution": "Some of these results are doubtful; see the notes after them.", "values": {"mean_surface_energy_J_per_m2": null, "ionisation_energy_eV": null, "electron_affinity_eV": null}, "structure": {"cell": {"a": 5.329, "c": 16.085}, "sites": [["Bi", "3a", 0, 0, 0], ["Zn", "3a", 0, 0, 0.2034], ["Zn", "3a", 0, 0, 0.79], ["Sb", "3a", 0, 0, 0.5177], ["O", "9b", 0.0012, 0.6907, 0.5876], ["O", "9b", 0.0294, 0.3424, 0.1171]], "relaxed_in": "r²SCAN", "starting_structure": "a calculated one from the Alexandria database", "slab": {"atoms": 60, "thickness_A": 18.2, "surface_cell": {"a": 5.33, "b": 8.16, "gamma": 90.0}}}, "ground_state": {"method": "r²SCAN", "program": "dft", "energy_above_hull_meV_per_atom": 60, "magnetic_order": "none"}, "notes_on_the_results": {"notes": ["As cut, the slab has an electric field inside, from a polar cut or from charge that passes between its sides, and it wasn't relaxed. Another termination of this face needn't have one. Such a field tilts a slab's levels, and makes its energy depend on its thickness. So its figures are unreliable, and none is given as a value.", "The remaining notes are on the crystal's structure and ground state.", "Without spin–orbit coupling, a wide gap in r²SCAN of an oxide of Bi is typically within about 10% of the measured edge of absorption."], "on_the_method": {"known_error": "None applies, since it gives no value."}}, "run_times": {"this_property": ["The learned potential PET-OMat, first guess at the structure, which DFT may not use (10 atoms): 11 s on 4 vCPUs (Intel Xeon).", "The learned potential PET-OMat, screening and relaxations of candidate slabs, 6 runs (at most 128 atoms): from 1.8 min (1 face) to 12 min (13 faces) on 16 vCPUs, summing to 25 min.", "r²SCAN single point, 23 runs: from 8 s (20 atoms, 72 k-points) to 5.4 min (120 atoms, 42 k-points, cell with vacuum) on 16 vCPUs, summing to 34 min.", "r²SCAN single point, 6 runs: from 13 s (10 atoms, 120 k-points) to 62 s (40 atoms, 4 k-points, cell with vacuum) on 4 vCPUs, summing to 3.0 min.", "r²SCAN relaxation in a fixed cell, 2 runs (6 k-points, cell with vacuum): 18 s (40 atoms, 7 steps) and 35 s (60 atoms, 9 steps) on 16 vCPUs (AMD EPYC).", "r²SCAN single point with band energies (60 atoms, 12 k-points, bands at 20 k-points, cell with vacuum): 53 s on 16 vCPUs (AMD EPYC).", "r²SCAN single point with band energies, 2 runs (10 atoms, bands at 1 k-point): 5 s (4×4×4 k-mesh) and 12 s (81 k-points) on 4 vCPUs.", "HSE06 single point with band energies (10 atoms, 81 k-points, bands at 4 k-points): 24 s on 16 vCPUs (AMD EPYC).", "HSE06 single point (40 atoms, 4 k-points, cell with vacuum): 41 s on 16 vCPUs (AMD EPYC).", "Together these used 17 vCPU-hours.", "These runs were for 7 cuts of its faces together."]}}